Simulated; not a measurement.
{"formula": "CaNi3ZnAl", "space_group": "P2/m", "property": "electric field gradients and quadrupole couplings", "method": {"name": "r²SCAN", "program": "our DFT code", "known_error": "In our tests on 74 crystals, 83 quadrupole couplings of various elements lay typically 10% from the measured ones, and within 25% four times in five, though small ones can be far off."}, "notes": ["The gradients are for atoms at rest. Vzz is the tensor's principal value of largest size. A coupling is the size of eQVzz/h, for the isotope's tabulated quadrupole moment Q (Stone, IAEA, INDC(NDS)-0833, 2021). A site's number counts its element's sites in the structure's order."], "caution": "Some of these results are doubtful; see the notes after them.", "values": {"sites": {"Ca": {"Vzz_1e21_V_per_m2": 3.96, "asymmetry": 0.31, "isotope": "43Ca", "quadrupole_coupling_size_MHz": 3.91, "highest_NQR_line_MHz": 0.83}, "Ni1": {"Vzz_1e21_V_per_m2": 1.38, "asymmetry": 0.1, "isotope": "61Ni", "quadrupole_coupling_size_MHz": 5.42, "highest_NQR_line_MHz": 2.71}, "Ni2": {"Vzz_1e21_V_per_m2": -0.94, "asymmetry": 0.25, "isotope": "61Ni", "quadrupole_coupling_size_MHz": 3.69, "highest_NQR_line_MHz": 1.86}, "Zn": {"Vzz_1e21_V_per_m2": 6.59, "asymmetry": 0.43, "isotope": "67Zn", "quadrupole_coupling_size_MHz": 19.4, "highest_NQR_line_MHz": 5.64}, "Al": {"Vzz_1e21_V_per_m2": 3.21, "asymmetry": 0.02, "Vzz_axis": "at 86° to its shortest bond (to Ni)", "isotope": "27Al", "quadrupole_coupling_size_MHz": 11.4, "highest_NQR_line_MHz": 3.42}}}, "structure": {"cell": {"a": 4.957, "b": 3.952, "c": 5.109, "beta": 117.89}, "sites": [["Ca", "1a", 0, 0, 0], ["Ni", "1h", 0.5, 0.5, 0.5], ["Ni", "2m", 0.3258, 0, 0.6492], ["Zn", "1e", 0.5, 0.5, 0], ["Al", "1f", 0, 0.5, 0.5]], "relaxed_in": "r²SCAN", "starting_structure": "a calculated one, made by putting other elements into a structure from the Materials Project or the Crystallography Open Database and relaxing it with the learned potential PET-OMat"}, "ground_state": {"method": "r²SCAN", "program": "our DFT code", "energy_above_hull_meV_per_atom": 43, "magnetic_order": "none"}, "notes_on_the_results": {"notes": ["By Löwdin's projections, Al's p orbital along the axis of Vzz holds 0.88 electrons, and the two across it 0.94 each on average. These counts move charge from anions to cations, so they compare only between sites with like neighbours, and to about 0.03 electron. In our tests an imbalance of under 0.2 electron followed the gradient poorly.", "The gradient at Ni1 and Ni2 is less sure than the known error says. In our repeats of gradients over 0.3 × 10²¹ V/m² that passed our other checks, our DFT code's and VASP's sizes differed by over a quarter at 17 of 48 sites of Ni and 12 of 44 of Ir, against 4% of all others.", "At Ca, Ni1, Ni2 and Zn, a coarser mesh of k-points may change the gradient by up to a quarter, or by 0.04 × 10²¹ V/m² where it is small."]}, "run_times": {"this_property": ["Our DFT code, r²SCAN single point with electric field gradients, 2 runs (6 atoms): 18 s (2,184 k-points) and 31 s (4,576 k-points) on 16 vCPUs (AMD EPYC).", "Our DFT code, r²SCAN single point (6 atoms, 1,008 k-points): 50 s on 4 vCPUs (AMD EPYC).", "Together these used 16 vCPU-minutes."]}}